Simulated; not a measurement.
{"formula": "Na4Pu3ZrS8", "space_group": "R-3m", "property": "relaxed structure and formation energy", "method": {"name": "r²SCAN", "program": "dft", "known_error": "On compounds of Pa to Cm in our tests, with or without rVV10, it missed over 50 measured formation enthalpies by 0.07 to 0.08 eV per atom and 147 volumes by 2.2% on average."}, "notes": ["A learned potential took the relaxation's first steps, and DFT finished it. No distortion of lower symmetry was looked for, except any that an order of spins or orbitals brings, so the crystal may be unstable against one.", "The values with spin–orbit coupling rest on a further run, with no atom moved and the spins started along c. All the others leave it out. With Pa to Cm we haven't tested the coupling's effect on the formation energy against measurement, and it can differ much between functionals and between programs.", "The hull is built from a list of measured and predicted phases of these elements, in the same method. Most of those were relaxed by a learned potential and then loosely by DFT, which in a few left the potential's cell as it was.", "In our tests the cohesive energies of 22 transition metals missed by 0.4 eV per atom on average, and a compound carries its elements' errors in proportion.", "In our tests the cohesive energies of Th to Cm missed by up to 1 eV per atom.", "The density takes Pu's mass number as 244.", "The states at the Fermi level are averaged over about 0.1 eV.", "A label such as Na1 counts that element's sites, in the structure's order.", "Our list of phases has no other structure of this formula, so none was compared.", "A partly filled 5f shell has several states in r²SCAN, and a calculation can end in one that is up to 0.1 eV per atom above the lowest, with another gap and another ranking of the magnetic orders. In our tests, r²SCAN's volumes for metals with moments on plutonium ran from 6% too small to 10% too large.", "The moments on plutonium are the spins alone, without the orbital moment, which opposes the spin and is usually as large or larger. The real moments on plutonium, and their order, may be quite different, and in many such metals they vanish. With five 5f electrons plutonium's real moment is about 1 μB at most, and with six it is zero, so a larger spin here doesn't mean a larger real moment.", "Plutonium has no stable isotope, so this crystal is radioactive.", "DFT can miss strong correlation in the 5f bands of plutonium, so the real states at the Fermi level may be quite different.", "r²SCAN can give a metal moments that are too large, or that the real one lacks, and can choose the wrong order."], "caution": "Some of these results are doubtful; see the notes after them.", "values": {"formation_energy_eV_per_atom": -1.877, "energy_above_hull_meV_per_atom": 15, "cohesive_energy_eV_per_atom": 4.59, "band_gap_eV": 0.0, "states_at_fermi_level_per_eV_per_atom": 0.51, "unenhanced_sommerfeld_coefficient_mJ_per_K2_per_mol_of_atoms": 1.2, "density_g_per_cm3": 5.3, "volume_Å3_per_atom": 22.93, "magnetic_order": "ferromagnetic", "kind_of_order_is_decided_in_this_method": false, "net_moment_μB_per_formula_unit": 16.0, "formation_energy_with_spin_orbit_eV_per_atom": -1.86, "band_gap_with_spin_orbit_eV": 0.0, "states_at_fermi_level_with_spin_orbit_per_eV_per_atom": 0.74, "dimensions_of_bonding": 3, "is_polar": false, "nearest_neighbours_Å": {"Zr–S": 2.63, "Pu–S": 2.79, "Na–S": 2.89}, "neighbours": {"Na1": "6 S at 3.05 Å [NaS₆ octahedron]", "Na2": "6 S at 2.89 Å [NaS₆ octahedron, angles 81 to 99°]", "Pu": "6 S (2 at 2.79 and 4 at 2.81 Å) [PuS₆ octahedron, angles 82 to 98°]", "Zr": "6 S at 2.63 Å [ZrS₆ octahedron]", "S1": "3 Pu at 2.79 Å and 3 Na at 2.89 Å", "S2": "1 Zr at 2.63 Å, 2 Pu at 2.81 Å and 3 Na (2 at 2.89 and 1 at 3.05 Å)"}, "lowest_mixture_of_other_formulas": [{"formula": "NaPuS2", "space_group": "R-3m", "share_of_atoms": 0.75, "formation_energy_eV_per_atom": -1.938, "structure_is_by_analogy": true}, {"formula": "Na2ZrS3", "space_group": "C2/m", "share_of_atoms": 0.188, "formation_energy_eV_per_atom": -1.718, "structure_is_from": "the Materials Project"}, {"formula": "ZrS", "space_group": "P-6m2", "share_of_atoms": 0.062, "formation_energy_eV_per_atom": -1.859, "structure_is_by_analogy": true}], "energy_above_that_mixture_meV_per_atom": 15}, "structure": {"cell": {"a": 8.015, "c": 19.784}, "sites": [["Na", "3a", 0, 0, 0], ["Na", "9e", 0.5, 0, 0], ["Pu", "9d", 0.5, 0, 0.5], ["Zr", "3b", 0, 0, 0.5], ["S", "6c", 0, 0, 0.2458], ["S", "18h", 0.1564, 0.8436, 0.5751]], "relaxed_in": "r²SCAN", "before_relaxation": {"source": "a calculated one from the Alexandria database", "space_group": "R-3m", "cell": {"a": 7.931, "c": 19.967}, "sites": [["Na", "3a", 0, 0, 0], ["Na", "9e", 0.5, 0, 0], ["Pu", "9d", 0.5, 0, 0.5], ["Zr", "3b", 0, 0, 0.5], ["S", "6c", 0, 0, 0.243], ["S", "18h", 0.1592, 0.8408, 0.5749]]}}, "notes_on_the_results": {"notes": ["Through its 6 S, Na1 shares edges with 6 Na and 6 Pu, and corners with 6 Zr. Through its 6 S, Na2 shares edges with 6 Na, 4 Pu and 2 Zr, and corners with 6 Pu. Through its 6 S, Pu shares edges with 6 Na, 4 Pu and 2 Zr, and corners with 6 Na. Through its 6 S, Zr shares edges with 6 Na and 6 Pu, and corners with 6 Na.", "The formation energy is relative to bcc Na, distorted δ-Pu (not its usual form, antiferromagnetic in r²SCAN, unlike the real metal), ω-Zr (lower in r²SCAN than its usual form) and orthorhombic S₈.", "The magnetic order is undecided, since the lowest states are too close to rank with confidence.", "Spin–orbit coupling's change in the states at the Fermi level is so large that it may come from a sharp peak in the density of states, and is then unreliable."]}, "run_times": {"relaxation_and_ground_state": ["The learned potential PET-OMat, first guess at the structure, which DFT may not use (16 atoms): 11 s on 4 vCPUs (AMD EPYC).", "r²SCAN single point (16 atoms, 3×3×3 k-mesh, spin-polarised): 72 s on 4 vCPUs (Intel Xeon).", "r²SCAN single point, 13 runs (spin-polarised): from 21 s (16 atoms, 128 k-points, light settings) to 10 min (64 atoms, 64 k-points, light settings) on 16 vCPUs (Intel Xeon), summing to 37 min.", "r²SCAN relaxation (16 atoms, 5×5×5 k-mesh, spin-polarised, 6 steps): 2.5 min on 16 vCPUs (Intel Xeon).", "r²SCAN single point with band energies, 2 runs (16 atoms, 784 k-points, spin-polarised): 72 s (bands at 65 k-points) and 3.3 min (bands at 3 k-points) on 16 vCPUs.", "r²SCAN single point with density of states (16 atoms, 4×4×4 k-mesh, 8×8×8 k-mesh for the density of states, spin-polarised): 44 s on 16 vCPUs (Intel Xeon).", "r²SCAN+SOC single point with density of states (16 atoms, 4×4×4 k-mesh, 8×8×8 k-mesh for the density of states): 4.8 min on 16 vCPUs (Intel Xeon).", "Together these used 13 vCPU-hours."]}}